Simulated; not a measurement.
{"formula": "Sr4FeRuO8", "space_group": "Cmmm", "property": "magnetic ground state among collinear orders", "method": {"name": "r²SCAN+U (U = 2.5 eV on Fe)", "program": "dft", "known_error": "On oxides and halides with a U in our tests, it told rightly whether a magnet has a net moment or is an antiferromagnet in 158 of 184, missed measured ordered moments by 0.3 μB on average, and gave an order to 10 of 11 that really have none. Its competing phases and elements may have used one too. Put on one zero, their energies agreed within 0.13 meV per atom in nine of ten, but about one magnetic run in fifty ended in another state."}, "notes": ["The moments are spins alone, and a site's is that within a sphere whose radius is about 0.4 of its atom's shortest bond. That holds only a third to three quarters of a 4d or 5d ion's spin.", "A label such as O1 counts that element's sites, in the structure's order."], "caution": "Some of these results are doubtful; see the notes after them.", "structure": {"cell": {"a": 5.532, "b": 12.564, "c": 5.535}, "sites": [["Sr", "4i", 0, 0.3545, 0], ["Sr", "4j", 0, 0.1439, 0.5], ["Fe", "2a", 0, 0, 0], ["Ru", "2c", 0.5, 0, 0.5], ["O", "4i", 0, 0.161, 0], ["O", "4j", 0, 0.3412, 0.5], ["O", "8o", 0.2532, 0, 0.2551]], "relaxed_in": "r²SCAN+U (U = 2.5 eV on Fe)", "starting_structure": "a calculated one from the Materials Project"}, "values": {"magnetic_order": "antiferromagnetic", "kind_of_order_is_decided_in_this_method": true, "net_moment_μB_per_formula_unit": 0.0, "site_moments_μB": {"Fe": [3.92, -3.92], "Ru": [1.51, -1.51], "O1": [0.13, -0.13], "O2": [0.09, -0.09], "O3": [0.19, -0.19, 0.06, -0.06]}, "list_of_orders": [{"order": "the ground state's order (spins opposed in half of the Fe–Ru pairs at 3.92 Å, half of the Fe–Fe pairs at 5.55 Å and half at 6.86 Å)", "energy_meV_per_magnetic_atom": -23}, {"order": "spins opposed in half of the Fe–Ru pairs at 3.92 Å, half of the Fe–Fe pairs at 5.55 Å and all at 6.86 Å", "energy_meV_per_magnetic_atom": -22}, {"order": "spins opposed in half of the Fe–Ru pairs at 3.92 Å, half of the Fe–Fe pairs at 5.55 Å and none at 6.86 Å", "energy_meV_per_magnetic_atom": -22}, {"order": "parallel spins", "energy_meV_per_magnetic_atom": 0}, {"order": "Fe opposed to Ru (spins opposed in all of the Fe–Ru pairs at 3.92 Å, none of the Fe–Fe pairs at 5.55 Å and none at 6.86 Å)", "energy_meV_per_magnetic_atom": 14.0}]}, "ground_state": {"method": "r²SCAN+U", "program": "dft", "energy_above_hull_meV_per_atom": 0}, "notes_on_the_results": {"notes": ["By their coarse meshes of k-points, the list's energies can be several meV off.", "Spins are opposed in half of the Fe–Ru pairs at 3.91 Å and in half of the Fe–Fe pairs at 5.53 Å. The spins form (110) layers 2.5 Å apart, two up and two down. The pairs that O bridges at over 140° are Fe–O–Ru at 3.91 Å (180°), half opposed.", "This is the lowest state found from ten collinear starts. The list's distances and energies, per Fe or Ru atom, are from rougher runs with fewer k-points, on the structure relaxed from parallel spins. With the two compared states relaxed and with the full k-points, this state lies 25 meV per Fe or Ru atom below parallel spins. The list leaves out further states, from −9.0 up.", "In its magnetic order, a distortion shifts atoms by up to 0.02 Å, which is averaged out in the structure that is given. Before that averaging, Fe has 6 O (2 at 1.97, 2 at 2.01 and 2 at 2.02 Å).", "The crystal has moments on Ru, which has no U, and in our tests on such compounds the gap in r²SCAN+U was typically a third of HSE06's.", "The ground state leaves out spin–orbit coupling, which is strong on Ru, and can change or remove the moments, and with them the order and any gap."]}}